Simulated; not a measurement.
{"material": "amorphous SiO₂/largely crystalline HfO₂ with an oxide layer of 50% Sc and 50% Ta, at 10.9×10¹⁴ cations/cm²", "family": "thinner and thicker dipole layers between amorphous silica and largely crystalline hafnia", "design": {"dopant": "Ta", "codopant": "Sc", "share": 50, "cations": 12}, "added_cations_1e14_per_cm2": {"Sc": 5.44, "Ta": 5.44}, "method": "Learned potentials made this structure. NEP89 quenched the two films, and PET-MAD relaxed them, and then, with every mass set to 25 u, melted the middle of the stack at 5000 K, held it at 3200 K for 4.5 ps, cooled it to 1400 K in 9 ps and then to 100 K, and relaxed it. r²SCAN at 500 eV (PAW, Γ point, dipole correction) then relaxed it for up to 12 steps, towards 0.12 eV/Å. Atoms tagged 0 stayed where the potentials put them, and those tagged 2 moved as one body. The undoped stacks' and crystalline oxides' values were calculated beforehand in the DFT code, with the same PAW files. A threshold shift is the vacuum step of a blank, which is the same stack with a layer of HfO₂, less this stack's. The blank's layer has as many cations as this one. What HSE06 adds to the blank is taken from a blank with eight. No cell was tested for whether bonds still join the silica to the hafnia.", "check_against_measurements": "At this dose the method failed its check. With La, Al and Y, mean shifts from the blank were 0.37 V off, where predicting no shift gives 0.29, though the three came out in the measured order. From the stack with no layer, which wasn't the check's zero, they were 0.20 V off. The measured values were interpolated or scaled from other doses, and the other elements and quantities are unchecked at this one. Measured with Sc alone, in other stacks: −0.05 V for a whole film of its oxide, with fixed charge taken out (Adachi et al., ECS Transactions 11(4), 157, 2007). Measured with Ta alone, in other stacks: about +0.1 V from a cap of unknown dose (Sato et al., VLSI Symposium 2008).", "limits": "There is no silicon channel, gate metal or fixed charge, and the layer was put at the interface by hand. The potentials have no explicit long-range electrostatics. PET-MAD's energies favour large dipoles more than r²SCAN's do, so it probably exaggerates differences between layers. The slab's free faces can set its gap. The melt's height is fixed by an assumed volume for each oxide, which the added thickness mostly repeats.", "note": "This is one small glass. Its step scatters from glass to glass by 0.6 to 1.2 V, depending on the layer, so only the mean of many is a prediction. A state's shares are as the DFT code divides it among the atoms, and another division would give other shares.", "zero_of_the_shifts": "The blank only adds HfO₂ to HfO₂, which should shift nothing, yet its vacuum step lies 0.41 ± 0.05 V from that of the stack with no layer, for an unknown cause. So the zero of these shifts is unsure by about that much, and those from the blank were mostly more negative than the measured ones. This layer's mean shift is negative from the blank and positive from the stack with no layer, so the calculation doesn't show which way it moves a threshold.", "threshold_shift_of_all_cells_V": {"mean": -0.111, "standard_error": 0.075, "cells": 128, "mean_from_the_stack_with_no_layer": 0.299}, "r2SCAN": {"vacuum_step_hafnia_less_silica_eV": -1.406, "slab_gap_eV": 3.524, "highest_filled_state_shares": {"Si": 0.0, "O": 0.95, "Hf": 0.04, "Sc": 0.0, "Ta": 0.01}, "lowest_empty_state_shares": {"Si": 0.01, "O": 0.35, "Hf": 0.04, "Sc": 0.04, "Ta": 0.57}, "threshold_shift_V": 0.143, "largest_force_left_eV_per_angstrom": 0.106, "dopants": {"Sc": {"effective_coordination_number": 4.57, "oxygen_bond_angstrom": 2.049, "share_of_its_oxygens_on_Si": 0.54, "share_of_its_oxygens_on_Hf": 0.38}, "Ta": {"effective_coordination_number": 5.45, "oxygen_bond_angstrom": 1.956, "share_of_its_oxygens_on_Si": 0.21, "share_of_its_oxygens_on_Hf": 0.52}}, "Si_O_Si_bridges": 40, "oxygens_on_one_Si": 16, "O_O_bonds": 0}, "structure_from_the_learned_potentials": {"cell_angstrom": [10.5, 10.5, 31.0], "elements": "Si Si O O Si O Si O Si Si O O O O O O Si O O Si O O Si O O O O O Si O O O O Si O O Si Si O O Si O Si Si O O Si Si O O O O O O Si O O O O O O O Si O O Si O Si Si O O Si O O O Hf Hf O Hf Hf O Hf Hf O O O O O O Hf O O O O O O O O O Hf Hf O O O Hf Hf O O O Hf O O O O Hf O Hf O O Hf Hf O Hf Hf Hf Hf O O O O O Hf O Hf O O O O O Hf O O O Hf Sc O O O O Ta Sc O O Ta O O O O O Ta Ta Sc O O Ta O Sc O O O O O O O Ta O Sc Sc O O", "tags": "101011110001111000100001101100000001100111100011101010011100011000010001112212221112122122111221222121121112122221211122121121211122221121211122111111111111111111111111111111111111", "positions_angstrom": [[0.004, 3.244, 12.428], [3.743, 7.962, 6.42], [7.65, 8.579, 12.163], [6.683, 7.696, 8.315], [9.48, 6.252, 12.149], [1.228, 7.921, 9.707], [6.794, 7.216, 12.165], [2.69, 5.647, 9.522], [7.82, 4.75, 7.473], [2.595, 2.684, 7.749], [5.491, 1.182, 6.586], [4.876, 9.714, 14.422], [3.702, 7.504, 14.99], [4.207, 1.542, 15.812], [4.264, 0.513, 10.933], [7.615, 5.301, 8.991], [2.109, 6.927, 8.729], [10.08, 1.79, 8.585], [6.166, 6.782, 10.741], [6.416, 6.373, 9.199], [4.412, 10.348, 8.548], [3.906, 3.559, 8.068], [4.159, 0.345, 7.012], [6.574, 9.834, 10.213], [5.614, 7.428, 13.242], [9.396, 4.462, 7.309], [8.964, 9.66, 14.759], [2.674, 9.102, 12.127], [6.806, 7.455, 6.703], [1.114, 6.364, 7.597], [6.284, 1.548, 9.082], [2.072, 2.208, 9.185], [2.573, 7.153, 5.567], [4.028, 4.717, 9.189], [5.128, 5.672, 8.536], [10.458, 2.61, 10.933], [10.107, 8.177, 9.826], [6.64, 1.864, 7.517], [7.368, 5.939, 6.447], [1.561, 3.299, 12.889], [2.804, 0.169, 11.668], [10.134, 4.815, 12.217], [7.91, 9.822, 11.145], [9.496, 8.738, 6.775], [3.752, 9.564, 6.12], [1.523, 3.654, 7.076], [5.298, 0.42, 15.428], [0.702, 1.671, 9.858], [4.282, 4.14, 10.669], [0.493, 5.216, 5.38], [7.914, 6.107, 12.572], [6.892, 3.44, 7.24], [1.181, 1.327, 15.603], [9.544, 8.254, 8.336], [1.056, 6.641, 6.005], [9.574, 6.899, 10.674], [9.394, 9.499, 10.489], [1.433, 0.456, 10.728], [3.296, 7.754, 7.984], [2.926, 1.389, 6.858], [8.011, 1.134, 7.12], [8.003, 0.656, 12.002], [0.716, 4.953, 16.619], [10.473, 7.84, 5.822], [5.292, 7.533, 6.087], [9.605, 1.288, 7.091], [10.063, 10.273, 6.71], [5.374, 0.342, 9.754], [0.107, 3.94, 6.372], [7.954, 8.522, 6.233], [10.096, 2.412, 5.983], [5.192, 8.13, 14.658], [3.362, 9.13, 21.33], [5.765, 4.062, 20.154], [1.975, 4.076, 23.803], [8.694, 0.575, 25.185], [8.402, 2.935, 17.521], [4.693, 7.581, 23.61], [3.448, 0.577, 25.195], [6.109, 2.327, 24.085], [0.333, 3.488, 19.713], [1.761, 9.436, 20.023], [0.216, 10.435, 16.406], [9.945, 4.08, 23.599], [8.144, 3.866, 19.348], [9.944, 0.578, 23.603], [4.744, 2.331, 25.561], [5.826, 9.457, 21.935], [4.694, 0.581, 23.607], [0.861, 5.827, 24.085], [7.0, 6.114, 18.1], [8.986, 0.976, 16.972], [0.375, 6.456, 15.984], [9.942, 7.579, 23.6], [1.974, 7.579, 23.805], [5.461, 5.534, 15.145], [9.992, 2.33, 25.559], [7.552, 9.328, 25.609], [7.551, 5.823, 25.614], [4.626, 1.298, 18.082], [6.108, 9.327, 24.087], [0.087, 8.007, 19.726], [0.594, 2.358, 22.0], [2.301, 2.328, 25.62], [9.864, 7.507, 21.494], [9.804, 0.743, 21.49], [5.726, 0.525, 19.93], [2.302, 9.328, 25.619], [8.61, 9.215, 21.509], [3.446, 7.578, 25.197], [7.223, 0.577, 23.793], [4.694, 4.085, 23.609], [1.974, 0.578, 23.807], [0.656, 9.318, 21.882], [0.861, 2.327, 24.088], [5.934, 5.751, 21.947], [6.999, 2.338, 20.326], [3.329, 2.364, 21.441], [9.993, 9.324, 25.559], [8.697, 7.574, 25.186], [9.906, 4.064, 21.312], [7.55, 2.325, 25.608], [4.37, 0.542, 21.488], [4.634, 7.498, 21.518], [0.86, 9.327, 24.088], [2.005, 2.398, 19.85], [7.224, 4.077, 23.795], [1.25, 5.58, 18.051], [3.245, 0.46, 19.617], [2.52, 7.642, 19.011], [7.22, 7.575, 23.801], [3.446, 4.077, 25.196], [9.992, 5.825, 25.556], [8.697, 4.075, 25.184], [0.428, 5.82, 21.936], [3.363, 6.047, 21.917], [4.743, 5.828, 25.571], [5.823, 2.156, 21.966], [2.3, 5.828, 25.616], [4.247, 4.308, 21.569], [3.776, 5.618, 17.056], [8.572, 2.545, 21.645], [4.745, 9.33, 25.565], [6.106, 5.825, 24.092], [0.623, 7.644, 17.867], [9.485, 8.518, 16.877], [4.766, 6.328, 19.675], [6.34, 7.964, 15.809], [2.871, 4.401, 19.967], [3.138, 5.868, 18.773], [2.552, 2.206, 14.523], [3.895, 3.878, 13.995], [6.6, 7.639, 20.421], [6.845, 5.699, 19.988], [8.558, 5.908, 20.894], [2.846, 1.03, 13.027], [1.942, 4.384, 15.689], [3.113, 2.532, 18.183], [6.451, 2.208, 18.195], [6.94, 5.891, 16.207], [9.743, 7.88, 15.001], [2.122, 8.001, 13.556], [5.508, 10.286, 16.951], [9.576, 2.51, 13.502], [7.146, 9.532, 20.304], [10.319, 7.264, 13.197], [7.584, 9.773, 16.691], [0.961, 8.863, 15.044], [8.399, 6.52, 15.21], [8.267, 0.696, 20.078], [7.459, 9.175, 18.532], [2.645, 6.009, 13.359], [6.811, 0.865, 15.065], [1.258, 9.617, 17.88], [3.525, 5.413, 15.045], [10.038, 3.917, 16.865], [3.096, 4.374, 12.205], [8.405, 0.99, 13.823], [0.684, 0.691, 20.016], [7.413, 4.083, 16.279]]}, "structure_after_r2SCAN": {"cell_angstrom": [10.5, 10.5, 31.0], "elements": "Si Si O O Si O Si O Si Si O O O O O O Si O O Si O O Si O O O O O Si O O O O Si O O Si Si O O Si O Si Si O O Si Si O O O O O O Si O O O O O O O Si O O Si O Si Si O O Si O O O Hf Hf O Hf Hf O Hf Hf O O O O O O Hf O O O O O O O O O Hf Hf O O O Hf Hf O O O Hf O O O O Hf O Hf O O Hf Hf O Hf Hf Hf Hf O O O O O Hf O Hf O O O O O Hf O O O Hf Sc O O O O Ta Sc O O Ta O O O O O Ta Ta Sc O O Ta O Sc O O O O O O O Ta O Sc Sc O O", "tags": "101011110001111000100001101100000001100111100011101010011100011000010001112212221112122122111221222121121112122221211122121121211122221121211122111111111111111111111111111111111111", "positions_angstrom": [[0.071, 3.293, 12.404], [3.743, 7.962, 6.42], [7.706, 8.615, 12.13], [6.683, 7.696, 8.315], [9.53, 6.287, 12.114], [1.24, 7.928, 9.703], [6.854, 7.25, 12.129], [2.689, 5.644, 9.534], [7.82, 4.75, 7.473], [2.595, 2.684, 7.749], [5.491, 1.182, 6.586], [4.931, 9.769, 14.342], [3.813, 7.545, 14.952], [4.345, 1.626, 15.704], [4.289, 0.572, 10.92], [7.615, 5.301, 8.991], [2.109, 6.927, 8.729], [10.08, 1.79, 8.585], [6.194, 6.795, 10.734], [6.416, 6.373, 9.199], [4.412, 10.348, 8.548], [3.906, 3.559, 8.068], [4.159, 0.345, 7.012], [6.587, 9.832, 10.191], [5.651, 7.492, 13.167], [9.396, 4.462, 7.309], [9.097, 9.754, 14.649], [2.763, 9.105, 12.016], [6.806, 7.455, 6.703], [1.114, 6.364, 7.597], [6.284, 1.548, 9.082], [2.072, 2.208, 9.185], [2.573, 7.153, 5.567], [4.028, 4.717, 9.189], [5.128, 5.672, 8.536], [10.479, 2.633, 10.925], [10.122, 8.185, 9.813], [6.64, 1.864, 7.517], [7.368, 5.939, 6.447], [1.634, 3.341, 12.837], [2.831, 0.189, 11.627], [10.211, 4.862, 12.185], [7.94, 9.851, 11.099], [9.496, 8.738, 6.775], [3.752, 9.564, 6.12], [1.523, 3.654, 7.076], [5.394, 0.469, 15.329], [0.703, 1.678, 9.854], [4.36, 4.143, 10.643], [0.493, 5.216, 5.38], [7.968, 6.143, 12.557], [6.892, 3.44, 7.24], [1.341, 1.494, 15.604], [9.544, 8.254, 8.336], [1.056, 6.641, 6.005], [9.567, 6.901, 10.625], [9.43, 9.522, 10.461], [1.436, 0.463, 10.72], [3.296, 7.754, 7.984], [2.926, 1.389, 6.858], [8.011, 1.134, 7.12], [8.051, 0.709, 11.913], [0.906, 5.076, 16.48], [10.473, 7.84, 5.822], [5.292, 7.533, 6.087], [9.605, 1.288, 7.091], [10.063, 10.273, 6.71], [5.386, 0.345, 9.746], [0.107, 3.94, 6.372], [7.954, 8.522, 6.233], [10.096, 2.412, 5.983], [5.282, 8.198, 14.588], [3.625, 9.248, 21.148], [6.006, 4.149, 19.997], [2.242, 4.193, 23.623], [8.962, 0.692, 25.005], [8.6, 3.04, 17.354], [4.961, 7.697, 23.43], [3.715, 0.694, 25.015], [6.376, 2.443, 23.905], [0.561, 3.588, 19.52], [2.009, 9.541, 19.848], [0.389, 10.538, 16.279], [10.213, 4.196, 23.419], [8.378, 3.984, 19.195], [10.212, 0.695, 23.423], [5.011, 2.447, 25.381], [6.087, 9.576, 21.769], [4.961, 0.698, 23.427], [1.129, 5.944, 23.905], [7.211, 6.208, 17.951], [9.142, 1.07, 16.81], [0.601, 6.574, 15.814], [10.21, 7.695, 23.42], [2.242, 7.696, 23.625], [5.634, 5.574, 14.981], [10.26, 2.446, 25.379], [7.82, 9.445, 25.429], [7.819, 5.94, 25.434], [4.847, 1.42, 17.955], [6.376, 9.444, 23.907], [0.343, 8.106, 19.567], [0.868, 2.472, 21.804], [2.569, 2.444, 25.44], [10.112, 7.602, 21.322], [10.071, 0.845, 21.313], [5.963, 0.638, 19.768], [2.57, 9.444, 25.44], [8.857, 9.293, 21.332], [3.714, 7.694, 25.017], [7.491, 0.694, 23.613], [4.961, 4.201, 23.429], [2.241, 0.694, 23.627], [0.914, 9.446, 21.704], [1.128, 2.444, 23.908], [6.182, 5.857, 21.778], [7.264, 2.442, 20.175], [3.598, 2.472, 21.275], [10.26, 9.44, 25.379], [8.965, 7.69, 25.006], [10.161, 4.181, 21.123], [7.818, 2.441, 25.428], [4.617, 0.66, 21.328], [4.881, 7.617, 21.341], [1.128, 9.443, 23.908], [2.24, 2.51, 19.705], [7.492, 4.194, 23.615], [1.469, 5.697, 17.901], [3.47, 0.583, 19.45], [2.778, 7.759, 18.834], [7.488, 7.692, 23.621], [3.714, 4.194, 25.016], [10.26, 5.941, 25.376], [8.964, 4.191, 25.004], [0.685, 5.925, 21.751], [3.612, 6.179, 21.745], [5.011, 5.945, 25.391], [6.094, 2.257, 21.8], [2.568, 5.944, 25.436], [4.488, 4.433, 21.402], [4.006, 5.642, 16.936], [8.843, 2.649, 21.474], [5.013, 9.446, 25.386], [6.374, 5.942, 23.912], [0.858, 7.757, 17.707], [9.677, 8.612, 16.762], [5.007, 6.396, 19.524], [6.47, 8.029, 15.687], [3.066, 4.524, 19.853], [3.358, 5.967, 18.638], [2.68, 2.288, 14.449], [4.021, 3.923, 13.856], [6.828, 7.742, 20.258], [7.078, 5.789, 19.834], [8.802, 6.025, 20.728], [2.846, 1.012, 13.007], [2.121, 4.451, 15.582], [3.385, 2.706, 18.062], [6.698, 2.3, 18.039], [7.094, 5.968, 16.072], [9.885, 7.979, 14.897], [2.249, 8.042, 13.479], [5.638, 10.35, 16.846], [9.667, 2.57, 13.502], [7.383, 9.639, 20.152], [10.402, 7.328, 13.09], [7.738, 9.888, 16.551], [1.097, 8.99, 14.899], [8.58, 6.598, 15.129], [8.515, 0.79, 19.934], [7.644, 9.285, 18.375], [2.78, 6.068, 13.274], [6.909, 0.887, 14.958], [1.473, 9.716, 17.718], [3.707, 5.459, 14.935], [10.205, 4.068, 16.708], [3.136, 4.436, 12.125], [8.483, 1.051, 13.724], [0.92, 0.796, 19.826], [7.578, 4.166, 16.125]]}, "run_times": ["melt and quench of 2 cells with the learned potential PET-MAD, 64 runs (180 atoms): 2,666 to 7,675 s each on 4 vCPUs (AMD EPYC, Intel Xeon).", "r²SCAN relaxation, 128 runs (180 atoms): 144 to 955 s each on 16 vCPUs (AMD EPYC, Intel Xeon).", "HSE06 single point, 4 runs (180 atoms): 532 to 933 s each on 16 vCPUs (AMD EPYC)."]}